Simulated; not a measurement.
{"formula": "Rh8AuB5", "space_group": "C2/m", "property": "Bader charges", "method": {"name": "r²SCAN, with Bader's analysis of the density", "program": "our DFT code", "known_error": "In our tests on over 100 crystals, our DFT code's and VASP's mean charges of an element differed by 0.01 e in the median, and by about 0.3 e at most, in perchlorates, where our DFT code's match a calculation with all the electrons."}, "notes": ["Sites are numbered by element in the order of the structure's list, and are given only where an element's atoms differ by 0.05 e or more.", "A Bader charge is not an oxidation state: in a salt it's usually smaller, and in an alloy it also counts how the atoms share the space.", "Our own script averages the atoms' charges, and gives any maximum of the density on a bond between two like atoms of a non-metal or metalloid to those atoms.", "Electrons between the atoms, as in an electride, count as an atom's unless the density has a maximum there.", "The values leave out spin–orbit coupling."], "structure": {"cell": {"a": 14.345, "b": 3.142, "c": 7.521, "beta": 101.93}, "sites": [["Rh", "4i", 0.0624, 0, 0.6693], ["Rh", "4i", 0.2685, 0, 0.3393], ["Rh", "4i", 0.3339, 0, 0.0052], ["Rh", "4i", 0.4015, 0, 0.6846], ["Au", "2a", 0, 0, 0], ["B", "2d", 0, 0.5, 0.5], ["B", "4i", 0.154, 0, 0.4767], ["B", "4i", 0.1999, 0, 0.8364]], "relaxed_in": "r²SCAN", "starting_structure": "a calculated one from the Alexandria database"}, "values": {"mean_charges_e": {"Rh": -0.1, "Au": -0.31, "B": 0.23}, "charges_of_unlike_sites_e": {"Rh1": -0.13, "Rh2": -0.05, "Rh3": -0.09, "Rh4": -0.14, "B1": 0.24, "B2": 0.25, "B3": 0.2}, "mean_basin_volumes_Å3": {"Rh": 14.5, "Au": 19.3, "B": 6.2}}, "ground_state": {"method": "r²SCAN", "program": "our DFT code", "energy_above_hull_meV_per_atom": 62, "magnetic_order": "none"}, "run_times": {"this_property": ["Our DFT code, r²SCAN single point with Bader charges (14 atoms, 648 k-points): 25 s on 16 vCPUs (AMD EPYC)."]}}